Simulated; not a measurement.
{"formula": "CsRbMgPb", "space_group": "Ama2", "property": "refractive index and optical absorption", "method": {"name": "r²SCAN with spin–orbit coupling, by independent particles, with the shift that would give HSE06's gap without the coupling, and without excitons, local fields or phonons", "program": "dft", "known_error": "In our tests it missed 15 measured gaps of compounds of Tl, Pb or Bi by 0.4 eV on average, mostly too low, and eight refractive indices were 4% too high."}, "notes": ["Each transition is smeared by 0.1 eV, which limits how well an onset is placed.", "The remaining notes are on the crystal's structure and ground state.", "The ground state's two gaps alone don't show whether spin–orbit coupling has inverted the bands.", "Without spin–orbit coupling, the gap in r²SCAN of a compound of Pb, Bi or Po can be far wider than the real one, as it is in PbTe and Bi₂Te₃.", "With spin–orbit coupling a gap in r²SCAN is usually too narrow, unless the bands are inverted, so it needn't be nearer the real one than the gap without."], "caution": "Some of these results are doubtful; see the notes after them.", "structure": {"cell": {"a": 6.882, "b": 9.116, "c": 11.94}, "sites": [["Cs", "4b", 0.25, 0.1367, 0], ["Rb", "4b", 0.25, 0.1376, 0.3381], ["Mg", "4a", 0, 0, 0.6707], ["Pb", "4b", 0.25, 0.2471, 0.6649]], "relaxed_in": "r²SCAN", "starting_structure": "a calculated one from the Open Quantum Materials Database"}, "values": {"refractive_index_at_long_wavelengths": 3.57, "electronic_permittivity": 12.7, "refractive_index_at_589_nm": 2.56, "refractive_index_at_589_nm_by_polarisation": {"along a": 2.94, "along b": 2.64, "along c": 2.18}, "birefringence_at_long_wavelengths": 0.693, "birefringence_at_589_nm": 0.766, "abbe_number": null, "onset_of_direct_absorption_at_1_per_μm_eV": 0.54, "onset_above_band_gap_eV": 0.43, "onset_of_direct_absorption_at_10_per_μm_eV": 1.12, "direct_absorption_at_589_nm_per_μm": 55, "efficiency_of_an_ideal_solar_cell_0.5_μm_thick_by_direct_absorption_percent": 0.2}, "ground_state": {"method": "r²SCAN", "program": "dft", "energy_above_hull_meV_per_atom": 4, "magnetic_order": "none"}, "notes_on_the_results": {"notes": ["Every transition is moved up by 0.02 eV, which without the coupling would make the least direct gap 0.36 eV, as in HSE06. The coupling widens r²SCAN's least direct gap by 0.03 eV, to 0.37 eV, which the shift makes 0.38 eV. It narrows r²SCAN's band gap by 0.11 eV, and the same change turns the 0.22 eV in HSE06 into 0.11 eV.", "Some polarisation reaches 1 per μm at 0.46 eV, and at 0.61 eV all of them do, a spread of 0.15 eV. By axis, it is first reached at 0.46 eV along a, 0.61 eV along b and 0.55 eV along c.", "Up to 7 eV, the mean ε₂, smoothed by 0.1 eV, has a peak of 18 at 1.8 eV.", "Light of 589 nm lies above the direct gap, so the index there is the real part of a complex one, which we haven't tested and which can change fast with the wavelength. The mean index doesn't rise from 656 nm to 486, where it is 3.04 and 1.71, so it has no Abbe number.", "Sunlight (AM1.5G) offers 69.0 mA/cm² above the band gap of 0.11 eV, of which a film 500 nm thick on a mirror, with no reflection at its front, absorbs 64.8 by direct transitions. With only the radiative loss of a perfect absorber with that gap, a film's efficiency would be 0.2%.", "Without the coupling, by the same functional and shift, absorption would reach 1 per μm at 0.69 eV, which is 0.47 eV above its band gap of 0.22 eV; the spread between polarisations would be 0.14 eV; at 589 nm the absorption would be 68 per μm and the index 2.47; a film's efficiency would be 1.6%.", "The coupling could be strong enough here to have inverted the bands, which this crystal's symmetry wouldn't show. If it has, this isn't an ordinary insulator's spectrum.", "The onsets share the error of HSE06's gap. In our tests on 27 semiconductors to which it gave under 1 eV, HSE06 missed the measured gap by 0.2 eV on average."]}, "run_times": {"this_property": ["r²SCAN single point, 2 runs (8 atoms): 25 s (36 k-points) and 44 s (96 k-points) on 4 vCPUs (Intel Xeon).", "HSE06 single point with band energies, 3 runs (8 atoms, 36 k-points, bands at 4 k-points): 15 to 35 s each on 16 vCPUs, summing to 84 s.", "r²SCAN+SOC single point with band energies (8 atoms, 36 k-points, with a search for the band edges over many further k-points): 23 s on 16 vCPUs (Intel Xeon).", "r²SCAN+SOC ground state and band symmetries (8 atoms, 4×4×4 k-mesh): 47 s on 16 vCPUs (Intel Xeon).", "r²SCAN+SOC single point with independent-particle optics (8 atoms, 64 k-points, 1,728-point k-mesh for the optics, 208 bands): 7.1 min on 16 vCPUs (Intel Xeon).", "r²SCAN single point with independent-particle optics (8 atoms, 64 k-points, 1,728-point k-mesh for the optics, 104 bands): 1.8 min on 16 vCPUs (Intel Xeon).", "r²SCAN single point with independent-particle optics (8 atoms, 105 k-points, 104 bands, k·p interpolation between the k-points): 64 s on 4 vCPUs (Intel Xeon).", "Together these used 3.2 vCPU-hours."]}}